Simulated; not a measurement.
{"material": "amorphous SiO₂/largely crystalline HfO₂ with an oxide layer of 50% Ge and 50% Sr", "family": "dipole layers between amorphous silica and largely crystalline hafnia", "design": {"dopant": "Ge", "codopant": "Sr", "share": 50}, "added_cations_1e14_per_cm2": {"Ge": 3.63, "Sr": 3.63}, "method": "Learned potentials made this structure. NEP89 quenched the two films, and PET-MAD relaxed them, and then, with every mass set to 25 u, melted the middle of the stack at 5000 K, held it at 3200 K for 4.5 ps, cooled it to 1400 K in 9 ps and then to 100 K, and relaxed it. r²SCAN at 500 eV (PAW, Γ point, dipole correction) then relaxed it for up to 12 steps, towards 0.12 eV/Å. Atoms tagged 0 stayed where the potentials put them, and those tagged 2 moved as one body. The undoped stacks' and crystalline oxides' values were calculated beforehand in the DFT code, with the same PAW files. A threshold shift is the vacuum step of a blank, which is the same stack with a layer of HfO₂, less this stack's.", "check_against_measurements": "This method missed its check: for six elements, differences between mean shifts were 0.32 V off, where 0.25 was allowed and predicting no change gives 0.44. That supports a large change's direction, and not its size. The other quantities are unchecked. No measured shift was compared for Ge. Measured with Sr alone, in other stacks: the most negative of five caps of unknown dose (Kirsch et al., Applied Physics Letters, 2008), whose shifts were 0.25 to 0.6 V in size (Sivasubramani et al., VLSI Symposium 2007).", "limits": "There is no silicon channel, gate metal or fixed charge, and the layer was put at the interface by hand. The potentials have no explicit long-range electrostatics. PET-MAD's energies favour large dipoles more than r²SCAN's do, so it probably exaggerates differences between layers. The slab's free faces can set its gap. The melt's height is fixed by an assumed volume for each oxide, which the added thickness mostly repeats.", "note": "This is one small glass. Its step scatters from glass to glass by 0.6 to 1.2 V, depending on the layer, so only the mean of many is a prediction. A state's shares are as the DFT code divides it among the atoms, and another division would give other shares.", "zero_of_the_shifts": "The blank only adds HfO₂ to HfO₂, which should shift nothing, yet its vacuum step lies 0.26 ± 0.05 V from that of the stack with no layer, for an unknown cause. So the zero of these shifts is unsure by about that much, and those from the blank were mostly more negative than the measured ones.", "threshold_shift_of_all_cells_V": {"mean": -0.64, "standard_error": 0.074, "cells": 128, "mean_from_the_stack_with_no_layer": -0.375}, "r2SCAN": {"vacuum_step_hafnia_less_silica_eV": -0.584, "slab_gap_eV": 4.188, "highest_filled_state_shares": {"Si": 0.0, "O": 0.95, "Hf": 0.05, "Sr": 0.0, "Ge": 0.0}, "lowest_empty_state_shares": {"Si": 0.05, "O": 0.63, "Hf": 0.15, "Sr": 0.06, "Ge": 0.12}, "threshold_shift_V": -0.924, "largest_force_left_eV_per_angstrom": 0.23, "dopants": {"Ge": {"effective_coordination_number": 4.17, "oxygen_bond_angstrom": 1.765, "share_of_its_oxygens_on_Si": 0.33, "share_of_its_oxygens_on_Hf": 0.53}, "Sr": {"effective_coordination_number": 5.47, "oxygen_bond_angstrom": 2.525, "share_of_its_oxygens_on_Si": 0.57, "share_of_its_oxygens_on_Hf": 0.43}}, "Si_O_Si_bridges": 42, "oxygens_on_one_Si": 12, "O_O_bonds": 0}, "structure_from_the_learned_potentials": {"cell_angstrom": [10.5, 10.5, 29.0], "elements": "Si O O O O O O Si O Si O O Si O Si Si O O O O O O O Si O Si Si Si O Si O O Si O Si O O O Si Si O O O O O O Si Si O O O O O O Si Si O O O O O Si Si O O O O Si O Si O Si O Hf Hf O Hf Hf Hf O O Hf Hf O O Hf Hf O Hf O O O O O O O Hf O Hf Hf O O O Hf O O O O O O Hf O O Hf O O O Hf O O O Hf O O O Hf O Hf O O O O O O O Hf Hf O Hf Hf O O O O Sr Sr O Ge O O O O O O Ge Sr O Sr O Ge O Ge O O", "tags": "00010101010100010110011010101001110000010110100111100011001011001011111012222121222122121121212221111221221122111111122222211221112121211221211111111111111111111111", "positions_angstrom": [[4.192, 7.309, 6.233], [10.113, 2.678, 6.909], [5.676, 0.878, 5.111], [4.781, 5.941, 9.869], [7.445, 2.252, 6.617], [4.259, 6.774, 12.543], [2.158, 2.069, 6.388], [8.573, 7.173, 13.254], [2.629, 6.923, 6.006], [4.029, 5.491, 13.585], [1.363, 6.406, 8.334], [2.353, 6.645, 10.796], [7.486, 5.762, 8.568], [6.693, 7.176, 8.455], [5.198, 10.013, 5.93], [8.372, 0.326, 9.76], [8.448, 8.192, 6.367], [7.807, 5.212, 10.045], [8.948, 8.159, 11.984], [10.499, 6.681, 5.966], [5.989, 3.708, 5.244], [3.451, 2.634, 10.669], [0.403, 8.191, 10.176], [3.377, 1.341, 7.184], [0.663, 9.449, 12.557], [1.363, 6.176, 6.706], [1.11, 3.438, 14.513], [5.959, 2.256, 5.994], [9.639, 7.156, 14.434], [1.162, 3.162, 7.07], [6.44, 9.789, 6.952], [9.316, 3.452, 11.337], [1.006, 6.722, 9.876], [9.622, 10.396, 10.669], [8.837, 1.728, 7.214], [5.156, 6.067, 5.874], [8.263, 9.516, 8.77], [6.666, 4.734, 7.614], [5.213, 7.354, 9.072], [0.118, 2.615, 11.862], [4.788, 8.552, 5.327], [5.624, 2.459, 12.11], [4.642, 8.24, 10.344], [4.737, 2.256, 7.094], [7.162, 0.751, 10.728], [1.644, 3.34, 8.625], [6.424, 5.077, 6.02], [6.414, 0.992, 12.16], [10.081, 1.406, 12.758], [3.769, 4.273, 12.596], [0.997, 1.987, 10.673], [8.926, 6.031, 7.884], [8.643, 1.626, 8.822], [3.774, 10.405, 6.6], [4.002, 2.698, 12.202], [9.076, 5.037, 11.041], [4.245, 7.67, 7.831], [7.83, 5.786, 5.519], [7.163, 7.366, 13.935], [1.404, 4.589, 6.383], [0.902, 3.622, 12.899], [10.15, 9.045, 11.344], [8.938, 6.659, 6.374], [8.978, 0.225, 6.602], [0.804, 1.874, 14.917], [2.813, 1.052, 8.681], [10.447, 5.641, 10.461], [2.25, 2.24, 9.676], [3.346, 1.741, 13.308], [3.941, 6.853, 10.954], [8.628, 5.65, 12.484], [8.029, 9.513, 7.16], [5.782, 9.88, 17.996], [9.61, 1.392, 23.462], [4.362, 9.226, 22.361], [0.863, 7.786, 23.885], [6.111, 1.39, 23.462], [2.878, 1.335, 15.298], [9.61, 6.642, 23.461], [4.451, 9.495, 20.181], [2.612, 8.109, 22.068], [7.86, 9.228, 22.364], [2.611, 6.638, 23.458], [4.218, 4.374, 20.072], [0.858, 5.346, 23.827], [0.861, 3.975, 22.359], [9.558, 5.091, 19.653], [7.856, 5.348, 23.834], [2.561, 0.384, 19.652], [0.832, 4.139, 20.325], [7.862, 2.54, 23.888], [9.418, 3.926, 18.069], [6.111, 2.861, 22.073], [2.673, 9.479, 18.203], [7.862, 7.79, 23.889], [4.36, 7.787, 23.887], [7.859, 3.978, 22.362], [8.039, 6.279, 18.969], [2.136, 5.234, 16.4], [6.2, 0.322, 19.802], [7.805, 9.641, 20.253], [2.611, 2.858, 22.067], [4.359, 2.537, 23.887], [4.475, 8.228, 18.442], [7.856, 0.099, 23.837], [9.599, 0.139, 21.877], [5.783, 2.053, 16.925], [3.102, 1.73, 17.246], [0.863, 2.537, 23.886], [2.606, 0.134, 21.876], [2.359, 5.339, 19.8], [1.168, 7.023, 16.676], [0.55, 6.532, 19.473], [4.214, 3.129, 18.212], [2.638, 3.505, 15.115], [5.476, 7.339, 16.616], [4.4, 1.549, 19.588], [0.861, 9.225, 22.36], [9.61, 8.113, 22.073], [6.106, 0.138, 21.877], [0.858, 0.096, 23.829], [4.361, 3.976, 22.36], [2.607, 5.384, 21.875], [7.251, 4.953, 16.255], [7.872, 1.347, 18.881], [6.111, 6.639, 23.461], [6.105, 5.387, 21.875], [6.392, 5.389, 19.779], [0.919, 9.334, 20.228], [4.259, 4.825, 16.825], [4.361, 0.096, 23.832], [5.414, 5.246, 14.388], [6.112, 8.112, 22.073], [0.455, 4.603, 15.392], [9.598, 5.388, 21.876], [7.785, 3.007, 17.605], [9.662, 0.02, 19.6], [9.61, 2.863, 22.073], [2.611, 1.389, 23.459], [1.091, 8.131, 18.404], [4.36, 5.345, 23.831], [2.32, 4.196, 18.13], [7.904, 4.085, 20.355], [8.331, 2.255, 15.759], [1.304, 7.814, 14.355], [5.247, 8.628, 14.06], [7.032, 10.171, 15.64], [8.162, 0.776, 14.856], [2.967, 6.101, 14.633], [7.503, 1.434, 13.361], [4.345, 10.401, 15.557], [9.508, 10.19, 14.736], [5.553, 10.277, 12.582], [5.467, 7.084, 19.557], [5.647, 5.631, 16.154], [7.528, 3.945, 13.961], [6.152, 3.917, 18.436], [8.353, 7.504, 16.583], [2.936, 6.935, 18.649], [5.669, 0.373, 16.547], [9.864, 9.189, 18.101], [0.417, 0.291, 13.84], [1.817, 10.164, 14.732], [0.786, 1.201, 19.38]]}, "structure_after_r2SCAN": {"cell_angstrom": [10.5, 10.5, 29.0], "elements": "Si O O O O O O Si O Si O O Si O Si Si O O O O O O O Si O Si Si Si O Si O O Si O Si O O O Si Si O O O O O O Si Si O O O O O O Si Si O O O O O Si Si O O O O Si O Si O Si O Hf Hf O Hf Hf Hf O O Hf Hf O O Hf Hf O Hf O O O O O O O Hf O Hf Hf O O O Hf O O O O O O Hf O O Hf O O O Hf O O O Hf O O O Hf O Hf O O O O O O O Hf Hf O Hf Hf O O O O Sr Sr O Ge O O O O O O Ge Sr O Sr O Ge O Ge O O", "tags": "00010101010100010110011010101001110000010110100111100011001011001011111012222121222122121121212221111221221122111111122222211221112121211221211111111111111111111111", "positions_angstrom": [[4.192, 7.309, 6.233], [10.113, 2.678, 6.909], [5.676, 0.878, 5.111], [4.791, 5.927, 9.848], [7.445, 2.252, 6.617], [4.344, 6.709, 12.525], [2.158, 2.069, 6.388], [8.934, 7.06, 13.164], [2.629, 6.923, 6.006], [4.276, 5.386, 13.551], [1.363, 6.406, 8.334], [2.376, 6.626, 10.818], [7.486, 5.762, 8.568], [6.693, 7.176, 8.455], [5.198, 10.013, 5.93], [8.414, 0.31, 9.756], [8.448, 8.192, 6.367], [7.84, 5.114, 9.991], [9.035, 8.174, 11.951], [10.499, 6.681, 5.966], [5.989, 3.708, 5.244], [3.526, 2.634, 10.63], [0.449, 8.183, 10.125], [3.377, 1.341, 7.184], [0.82, 9.458, 12.461], [1.363, 6.176, 6.706], [1.234, 3.328, 14.616], [5.959, 2.256, 5.994], [10.306, 6.8, 13.909], [1.162, 3.162, 7.07], [6.44, 9.789, 6.952], [9.384, 3.413, 11.382], [1.031, 6.705, 9.88], [9.699, 10.405, 10.627], [8.837, 1.728, 7.214], [5.156, 6.067, 5.874], [8.263, 9.516, 8.77], [6.666, 4.734, 7.614], [5.213, 7.354, 9.072], [0.2, 2.593, 11.934], [4.788, 8.552, 5.327], [5.678, 2.245, 12.117], [4.643, 8.226, 10.342], [4.737, 2.256, 7.094], [7.18, 0.635, 10.709], [1.644, 3.34, 8.625], [6.424, 5.077, 6.02], [6.452, 0.768, 12.161], [10.155, 1.363, 12.79], [3.952, 4.157, 12.606], [1.074, 2.011, 10.719], [8.926, 6.031, 7.884], [8.643, 1.626, 8.822], [3.774, 10.405, 6.6], [4.078, 2.581, 12.169], [9.11, 4.973, 10.992], [4.245, 7.67, 7.831], [7.83, 5.786, 5.519], [7.798, 7.285, 14.242], [1.404, 4.589, 6.383], [0.954, 3.577, 13.007], [10.245, 9.058, 11.308], [8.938, 6.659, 6.374], [8.978, 0.225, 6.602], [0.932, 1.747, 14.944], [2.813, 1.052, 8.681], [10.479, 5.609, 10.445], [2.285, 2.252, 9.679], [3.364, 1.616, 13.22], [3.968, 6.83, 10.95], [8.559, 5.618, 12.371], [8.029, 9.513, 7.16], [5.96, 9.554, 17.87], [9.942, 1.006, 23.337], [4.694, 8.84, 22.236], [1.195, 7.401, 23.76], [6.443, 1.005, 23.337], [3.036, 1.165, 15.26], [9.942, 6.256, 23.336], [4.799, 9.104, 20.076], [2.944, 7.723, 21.943], [8.192, 8.843, 22.239], [2.943, 6.253, 23.333], [4.485, 3.921, 19.982], [1.189, 4.96, 23.702], [1.193, 3.589, 22.234], [9.894, 4.749, 19.573], [8.188, 4.962, 23.709], [2.899, 0.054, 19.544], [1.184, 3.818, 20.191], [8.194, 2.155, 23.763], [9.681, 3.697, 17.913], [6.443, 2.475, 21.948], [3.016, 9.098, 18.124], [8.194, 7.404, 23.764], [4.692, 7.401, 23.762], [8.191, 3.592, 22.237], [8.369, 6.014, 19.004], [2.469, 5.131, 16.43], [6.494, -0.066, 19.684], [8.125, 9.278, 20.128], [2.943, 2.473, 21.942], [4.691, 2.152, 23.762], [4.738, 7.843, 18.308], [8.188, -0.287, 23.712], [9.931, -0.246, 21.752], [6.036, 1.77, 16.878], [3.374, 1.388, 17.22], [1.195, 2.151, 23.761], [2.938, -0.251, 21.751], [2.703, 5.013, 19.669], [1.299, 6.908, 16.459], [0.888, 6.184, 19.292], [4.527, 2.825, 18.137], [2.79, 3.336, 15.139], [5.66, 7.051, 16.552], [4.736, 1.183, 19.491], [1.193, 8.839, 22.235], [9.941, 7.727, 21.948], [6.438, -0.248, 21.752], [1.189, -0.29, 23.704], [4.693, 3.59, 22.235], [2.939, 4.998, 21.75], [7.55, 4.683, 16.092], [8.186, 0.998, 18.763], [6.443, 6.253, 23.336], [6.437, 5.002, 21.75], [6.744, 5.111, 19.683], [1.229, 8.961, 20.111], [4.605, 4.461, 16.654], [4.693, -0.29, 23.707], [5.737, 5.247, 14.236], [6.444, 7.726, 21.948], [0.656, 4.495, 15.548], [9.93, 5.002, 21.751], [8.071, 2.681, 17.563], [9.967, -0.331, 19.483], [9.942, 2.477, 21.948], [2.943, 1.004, 23.334], [1.374, 7.85, 18.278], [4.692, 4.959, 23.706], [2.662, 3.871, 18.024], [8.229, 3.705, 20.215], [8.532, 2.039, 15.658], [1.821, 7.763, 14.118], [5.74, 8.357, 14.131], [7.177, 9.968, 15.555], [8.3, 0.549, 14.79], [3.273, 5.931, 14.674], [7.572, 1.198, 13.318], [4.519, 10.21, 15.393], [9.656, 9.992, 14.622], [5.642, 10.004, 12.552], [5.432, 6.548, 19.508], [5.956, 5.382, 16.067], [7.691, 3.666, 13.797], [6.468, 3.684, 18.317], [9.29, 6.593, 16.275], [3.165, 6.473, 18.171], [5.806, 0.107, 16.471], [10.187, 8.891, 17.975], [0.549, 0.211, 13.817], [1.941, 10.06, 14.705], [1.122, 0.847, 19.311]]}, "run_times": ["melt and quench of 2 cells with the learned potential PET-MAD, 64 runs (164 atoms): 3,518 to 6,139 s each on 4 vCPUs (AMD EPYC).", "r²SCAN relaxation, 128 runs (164 atoms): 112 to 991 s each on 16 vCPUs (AMD EPYC, Intel Xeon).", "HSE06 single point, 4 runs (164 atoms): 433 to 729 s each on 16 vCPUs (AMD EPYC, Intel Xeon)."]}